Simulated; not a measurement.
{"formula": "Li2CaH4", "space_group": "I4_1/amd", "property": "band gap", "method": {"name": "HSE06, without phonons or spin–orbit coupling, but for the values that name the coupling", "program": "dft", "known_error": "In our tests on 150 semiconductors to which it gave 1 to 4 eV, HSE06 missed the measured gap by 0.3 eV on average, and was up to about 1 eV too narrow in ionic ones."}, "notes": ["Coordinates of k are in the reciprocal axes of the conventional cell."], "structure": {"origin_choice": 2, "cell": {"a": 6.712, "c": 6.523}, "sites": [["Li", "8c", 0, 0, 0], ["Ca", "4b", 0, 0.25, 0.375], ["H", "16h", 0, 0.0729, 0.7027]], "relaxed_in": "r²SCAN", "starting_structure": "a calculated one from the Alexandria database"}, "values": {"band_gap_eV": 3.16, "gap_type": "indirect", "valence_top_at": "zone-boundary point k = (1, 0, 0)", "conduction_bottom_at": "Γ", "least_direct_gap_eV": 3.48, "least_direct_gap_at": "Γ", "band_gap_with_spin_orbit_eV": 3.16}, "ground_state": {"method": "r²SCAN", "program": "dft", "energy_above_hull_meV_per_atom": 55, "band_gap_eV": 2.64, "magnetic_order": "none"}, "notes_on_the_results": {"notes": ["Spin–orbit coupling doesn't change the gap in r²SCAN on this structure, and so is taken not to change HSE06's."]}, "run_times": {"this_property": ["HSE06 single point with band energies (14 atoms, 4×4×4 k-mesh, bands at 2 k-points): 13 s on 16 vCPUs (Intel Xeon).", "r²SCAN+SOC single point with band energies (14 atoms, 4×4×4 k-mesh, with a search for the band edges over many further k-points): 3 s on 16 vCPUs (AMD EPYC).", "Together these used 4.3 vCPU-minutes.", "Of these, the runs added for a study of the band edges with spin–orbit coupling (methods run: r²SCAN+SOC) used 48 vCPU-seconds.", "A calculation may also rest on runs that weren't added for it."]}}